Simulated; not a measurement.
{"formula": "YbBeF4", "space_group": "P2_1/c", "property": "electric field gradients and quadrupole couplings", "method": {"name": "r²SCAN", "program": "dft", "known_error": "In our tests on 74 crystals, 83 quadrupole couplings of various elements lay typically 10% from the measured ones, and within 25% four times in five, though small ones can be far off."}, "notes": ["The gradients are for atoms at rest. Vzz is the tensor's principal value of largest size. A coupling is the size of eQVzz/h, for the isotope's tabulated quadrupole moment Q (Stone, IAEA, INDC(NDS)-0833, 2021). A site's number counts its element's sites in the structure's order.", "Spin–orbit coupling is left out, which can move the gradients at and beside Yb. In our tests it moved some heavy elements' by next to nothing, and Bi's in Bi₂Se₃ by over half.", "The remaining notes are on the crystal's structure and ground state.", "r²SCAN binds trivalent Yb too weakly, by about 0.6 eV for each Yb atom beyond its usual error, and divalent YbCl₂ by 0.4, in our tests against measurement.", "r²SCAN puts ytterbium's filled 4f states too high, so the real gap may be much wider than r²SCAN's.", "The ground state's two gaps alone don't show whether spin–orbit coupling has inverted the bands.", "With spin–orbit coupling a gap in r²SCAN is usually too narrow, unless the bands are inverted, so it needn't be nearer the real one than the gap without."], "caution": "Some of these results are doubtful; see the notes after them.", "structure": {"cell": {"a": 6.34, "b": 6.862, "c": 7.984, "beta": 126.29}, "sites": [["Yb", "4e", 0.1821, 0.1558, 0.278], ["Be", "4e", 0.3107, 0.6617, 0.1977], ["F", "4e", 0.119, 0.662, 0.6139], ["F", "4e", 0.1825, -0.0034, 0.7485], ["F", "4e", 0.3385, 0.6029, 0.0245], ["F", "4e", 0.406, 0.2105, 0.1192]], "relaxed_in": "r²SCAN", "starting_structure": "a calculated one from the Materials Project"}, "values": {"sites": {"Yb": {"Vzz_1e21_V_per_m2": null}, "Be": {"Vzz_1e21_V_per_m2": -0.077, "asymmetry": 0.97, "isotope": "9Be", "quadrupole_coupling_size_MHz": 0.099, "highest_NQR_line_MHz": 0.057}, "F1": {"Vzz_1e21_V_per_m2": 4.34, "asymmetry": 0.44}, "F2": {"Vzz_1e21_V_per_m2": 5.63, "asymmetry": 0.74}, "F3": {"Vzz_1e21_V_per_m2": 4.84, "asymmetry": 0.54}, "F4": {"Vzz_1e21_V_per_m2": 5.55, "asymmetry": 0.67}}}, "ground_state": {"method": "r²SCAN", "program": "dft", "energy_above_hull_meV_per_atom": 0, "magnetic_order": "none"}, "notes_on_the_results": {"notes": ["In 10²¹ V/m², Vzz comes out as +11.1 (asymmetry 0.30) at Yb. That isn't given as a value, since the f shell may be partly filled, and this calculation can't be relied on for which of its orbitals are filled.", "Where the asymmetry is near 1, Vzz's sign and axis say little."]}, "run_times": {"this_property": ["r²SCAN single point with electric field gradients (24 atoms, 144 k-points): 12 s on 16 vCPUs (AMD EPYC)."]}}